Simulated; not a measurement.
{"formula": "Cu3SbS4", "space_group": "Pmn2_1", "property": "point defect", "of": {"defect": "interstitial Sb"}, "method": {"name": "HSE06 supercell at one k-point, with the atoms held where r²SCAN left them after a search in PBEsol, and corrected for its size", "program": "VASP 6.6.1, with our DFT code for the band gap and the permittivities, and pydefect 0.10.1 for the correction", "known_error": "This sort of defect wasn't checked systematically, but donors' levels deeper than 0.1 eV were 0.3 eV from measured ones on average, and anion vacancies' 0.5 eV; those tests had no host whose gap r²SCAN closes."}, "notes": ["Charges from +3 to +1 were calculated, in a supercell of 64 atoms whose images lie 11.8 Å apart. There, at one mean-value k-point, away from Γ, VASP relaxed twelve defect structures with PBEsol, and then, with r²SCAN, the best at each charge that the defect held. A relaxation stops, often at its first step in the second functional, once it is predicted to gain under 4 meV more in the first or 8 meV in the second, and that gain is counted. One that runs out of steps may have up to 50 meV left. The size correction (after Kumagai and Oba) uses a static permittivity of 19 to 26 by axis, from our DFT code's perturbation theory with r²SCAN. That functional gives this crystal next to no gap, so the permittivity is a rough one, from a coarse k-mesh that avoids the points of high symmetry.", "Only its likeliest places were calculated, so a lower one may have been missed.", "The values leave out spin–orbit coupling.", "The remaining notes are on the crystal's structure and ground state.", "A real form can lie above another if it is made at high pressure or temperature. DFT can also misrank two forms, as r²SCAN puts rutile above anatase, and hcp Co above bcc.", "r²SCAN puts Cu's and Ag's filled d levels too high, so such a compound's gap is typically 0.6 to 1.1 eV too narrow, and can close."], "caution": "Some of these results are doubtful; see the notes after them.", "values": {}, "structure": {"cell": {"a": 7.551, "b": 6.544, "c": 6.266}, "sites": [["Cu", "2a", 0, 0.1664, 0], ["Cu", "4b", 0.2514, 0.3316, 0.499], ["Sb", "2a", 0, 0.8333, 0.5026], ["S", "2a", 0, 0.1802, 0.6356], ["S", "2a", 0, 0.8324, 0.1145], ["S", "4b", 0.2388, 0.3428, 0.1352]], "relaxed_in": "r²SCAN", "starting_structure": "a calculated one from the Materials Project"}, "ground_state": {"method": "r²SCAN", "program": "our DFT code", "energy_above_hull_meV_per_atom": 21, "magnetic_order": "none"}, "notes_on_the_results": {"notes": ["VASP then ran HSE06 on two of the defect's structures and on the perfect cell, with the atoms held. Those are the states that were stable in r²SCAN or might become so, and the hybrid hasn't tested any other charge. The valence-band top is the perfect cell's highest level, moved by r²SCAN's step from its k-point to the true top, and the gap of 0.5 eV is HSE06's by our DFT code.", "Its levels in HSE06 aren't settled, since the defect held none of its charges.", "Counting from the valence-band top, the study from r²SCAN's energies, in the same gap, has (+2/+1) at 0.40 eV; (+1/0) not settled.", "These further numbers aren't settled. States at a charge of +2 and +1 aren't counted, since some of the charge is in a band. If they are counted, then by HSE06's own states, at +2 and +1, (+2/+1) lies 0.06 eV below the conduction-band bottom. The energy of so spread a hole depends on the cell. At its one k-point, the perfect crystal's highest filled level lies 0.16 eV below the valence-band top, and the hole gains up to 0.11 eV by exchange with itself.", "In r²SCAN the crystal's bands meet or nearly do, so its step to the valence-band top is rough.", "The remaining notes are on the crystal's structure and ground state.", "Another structure of this formula, a measured one (COD 9011133) in space group I-42m, lies 7 meV per atom below the crystal."]}, "run_times": {"this_property": ["Our DFT code, r²SCAN single point (16 atoms, 36 k-points): 13 s on 4 vCPUs (AMD EPYC).", "Our DFT code, HSE06 single point with band energies, 2 runs (16 atoms, 54 k-points, bands at 4 k-points): 3.1 to 3.6 min each on 16 vCPUs (AMD EPYC).", "Our DFT code, HSE06 single point (16 atoms, 54 k-points): 1.7 min on 16 vCPUs (AMD EPYC).", "Our DFT code, r²SCAN single point with band energies (16 atoms, 64 k-points, bands at 4 k-points): 17 s on 4 vCPUs (AMD EPYC).", "Our DFT code, r²SCAN DFPT permittivity and Born charges with their ground state (16 atoms, 36 k-points): 4.6 min on 16 vCPUs (AMD EPYC).", "Our DFT code, r²SCAN DFPT Γ-point phonons with their ground state (16 atoms, 36 k-points): 47 min on 16 vCPUs (AMD EPYC).", "pydefect, finite-size charge corrections, 17 runs: 2 to 3 s each on 4 vCPUs, summing to 42 s.", "Its runs, timed or not, include those on the perfect crystal, and the semilocal search for the defect's structures."]}}